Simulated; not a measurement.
{"formula": "NdPt2B", "space_group": "P6_222", "property": "surface energy and work function", "of": {"face": "(0 0 0 1)", "terminations": ["half a plane of B, with NdPt2 at 1.34 Å beneath it as cut", "half a plane of B, with NdPt2 at 1.34 Å beneath it as cut"]}, "method": {"name": "r²SCAN on a slab", "program": "our DFT code", "known_error": "In our r²SCAN tests, work functions were 0.2 eV too low on average and up to 0.7 (37 faces of 16 crystals), and five elements' mean surface energies within 21% of measurement; compounds' are untested."}, "notes": ["The surface stress is rough: in our test on one face of a metal, it went from 0.8 to 1.9 N/m with the mesh and the thickness.", "The cut leaves half of one plane on each side, and a face that ends in a whole plane can have very different values.", "The cut breaks 15.6 Nd–Pt (3.13 Å), 7.8 Nd–B (3.03 Å), 7.8 Nd–Nd (3.81 Å) and 7.8 Pt–B (2.11 Å) bonds per nm², for the two new faces together.", "The slab's two sides end in the same planes, but their atoms may lie differently, so its energy and stress are their means, and any pair of numbers has one for each.", "The slab is bare and stoichiometric. A learned potential (PET-OMat) chose its cut and starting positions, from which r²SCAN relaxed it, with its middle held. A reconstruction may have been missed, and no other thickness was tried.", "The values leave out spin–orbit coupling.", "The remaining notes are on the crystal's structure and ground state.", "Nd is calculated as trivalent, with its 4f electrons held in the core, so their moment and levels are left out. Its PAW file is pslibrary's, regenerated with an added f projector that was set by agreement with VASP.", "The ground state's values with spin–orbit coupling are our DFT code's without it, plus the changes that VASP finds in r²SCAN, since our DFT code can't add it with our PAW files that hold 4f electrons in the core."], "structure": {"cell": {"a": 5.448, "c": 8.009}, "sites": [["Nd", "3c", 0.5, 0, 0], ["Pt", "6i", 0.154, 0.308, 0], ["B", "3d", 0.5, 0, 0.5]], "relaxed_in": "r²SCAN", "starting_structure": "a measured one from the Crystallography Open Database", "slab": {"atoms": 48, "thickness_A": 16.0, "surface_cell": {"a": 5.45, "b": 9.44, "gamma": 90.0}}}, "values": {"mean_surface_energy_J_per_m2": 1.61, "work_function_eV": [3.84, 3.9], "mean_tensile_surface_stress_averaged_over_directions_N_per_m": 0.8, "outer_atoms_move_out_from_slab_middle_A": [{"B": -0.66}, {"B": -0.59}]}, "ground_state": {"method": "r²SCAN", "program": "our DFT code", "energy_above_hull_meV_per_atom": 0, "magnetic_order_without_4f_moments": "none"}, "notes_on_the_results": {"notes": ["Another cut of this face gives 1.64 J/m², as the mean of its two sides."]}, "run_times": {"this_property": ["The learned potential PET-OMat, first guess at the structure, which DFT may not use (12 atoms): 8 s on 4 vCPUs (Intel Xeon).", "The learned potential PET-OMat, screening and relaxations of candidate slabs, 4 runs (at most 112 atoms): from 34 s (1 face) to 2.9 min (13 faces) on 16 vCPUs (Intel Xeon), summing to 5.4 min.", "Our DFT code, r²SCAN relaxation in a fixed cell, 7 runs (cell with vacuum): from 42 s (36 atoms, 35 k-points, 5 steps) to 4.0 min (72 atoms, 14 k-points, 6 steps) on 16 vCPUs, summing to 18 min.", "Our DFT code, r²SCAN single point, 10 runs: from 52 s (36 atoms, 70 k-points, cell with vacuum) to 4.7 min (24 atoms, 480 k-points) on 16 vCPUs, summing to 27 min.", "Our DFT code, r²SCAN single point, 3 runs (12 atoms): from 57 s (900 k-points) to 6.0 min (960 k-points) on 4 vCPUs (Intel Xeon), summing to 11 min.", "Together these used 14 vCPU-hours.", "These runs were for 7 cuts of its faces together."]}}